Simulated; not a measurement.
{"title": "Os dissolved in Nb₂N", "series": ["Guests in Nb₂N, between the sites", "Guests in Nb₂N, on the N site", "Guests in Nb₂N, on the Nb site", "Os in conducting nitrides, between the sites", "Os in conducting nitrides, on a metal's site", "Os in conducting nitrides, on a non-metal's site"], "method": "Plane-wave PAW DFT in our DFT code, in a neutral periodic cell of the ideal crystal, of fixed size, at 0 K, with no zero-point energy or spin–orbit coupling. The learned potential PET-OMat-S 1.0 proposed starting structures, and gives none of the values. r²SCAN relaxed them with quicker settings: a 2×2×2 k-mesh, a smearing of 0.2 eV, coarser grids, larger cores for a host's late metals, and plane waves that fade out around 390 eV. r²SCAN's energies are single points at those structures, on a 6×6×6 mesh (interpolated from a coarser one) with that cutoff at 570 eV and a search for lower electronic and magnetic states, and are extrapolated from a smearing of 0.1 eV to none. PBEsol, RPBE and optB86b-vdW gave single points on the coarse mesh, with spin only where r²SCAN has moments and with those structures stretched to each one's own lattice, and take r²SCAN's correction for the mesh.", "definitions": "A solution energy is that of putting one guest atom in the crystal, and is positive where that costs energy. The guest comes from hexagonal close-packed Os. A removed host atom goes to a reservoir at either of two limits. Each is where the host meets that pure element (body-centred cubic Nb; N₂ gas) or, if that comes first, where the other element's vacancies cost nothing. Each method has its own limits, which are named as in r²SCAN. These are outer bounds, which ignore antisites, the host's other compounds and any that the guest would form. A relaxation volume is by how much the defect would swell the crystal at a fixed shape (which the bulk modulus also assumes), from the cell's pressure. The strain energy is roughly what that swelling would take off the solution energy, and hasn't been taken off. A route's highest saddle includes the making of any vacancy, and so is its activation energy in equilibrium, along its easiest direction. Routes and sites that aren't listed aren't compared, and may be lower.", "known_errors": "These solution energies haven't been checked against measurements. Interstitials' barriers in compounds haven't been checked against measurements. In compounds, activation energies were on average 51% off the measured ones, and 9 of 10 were too high. That misses our mark for the values. In tests, a final mesh 1.6 times as dense moved 9 solution energies by 0.03 eV on average (0.9% of their size, and 0.06 eV at most). Cells of twice the size moved 15 solution energies by 0.05 eV on average (1.4% of their size, and 0.19 eV at most). VASP in our DFT code's place moved 9 solution energies by 0.01 eV on average (0.3% of their size, and 0.03 eV at most).", "host": {"name": "Nb₂N", "structure": "ε-Fe₂N type, a hexagonal metal with half its octahedral holes filled", "space_group": "P-31m (162)", "r²SCAN lattice constants, Å": [5.304, 5.304, 4.977], "r²SCAN bulk modulus, GPa": 270, "supercell": "108 sites, at least 11.72 Å from their images", "formation energy, eV per atom": {"r²SCAN": -1.05, "PBEsol": -1.07, "RPBE": -0.81, "optB86b-vdW": -1.05}, "r²SCAN mean Bader charges, e": {"Nb": 0.89, "N": -1.78}, "r²SCAN chemical potentials, in eV from the pure elements'": {"Nb-rich": {"Nb": 0.0, "N": -3.15}, "N-rich": {"Nb": -1.58, "N": 0.0}}}, "sites": {"on the Nb site": {"solution energy, eV": {"against pure Nb": {"r²SCAN": 2.7, "PBEsol": 2.64, "RPBE": 2.56, "optB86b-vdW": 2.59}, "Nb-rich": {"r²SCAN": 2.7, "PBEsol": 2.64, "RPBE": 2.56, "optB86b-vdW": 2.59}, "N-rich": {"r²SCAN": 1.13, "PBEsol": 1.03, "RPBE": 1.34, "optB86b-vdW": 1.01}}, "agreement": "r²SCAN, PBEsol, RPBE and optB86b-vdW put its value against pure Nb from 2.56 to 2.70 eV, a spread of 5% of r²SCAN's value.", "in r²SCAN": {"guest's nearest atoms' distances, Å": {"N": [2.06, 2.16, 2.17]}, "guest's Bader charge, e": -0.39, "guest's Bader volume, Å³": 19.0, "guest's moment, μB": 0.0, "relaxation volume, Å³": -2.9, "those distances in the perfect crystal, Å": {"N": [2.16, 2.17, 2.17]}, "guest's distance from the site, Å": 0.11, "largest move of a host atom, Å": 0.07, "strain energy of the fixed cell, eV": 0.0, "atoms around the guest (x y z from it, Å)": "N -0.82 1.42 1.25; N -0.83 -1.59 -1.21; N 1.79 -0.07 -1.21; Nb -2.55 1.43 0.00; Nb 0.04 2.93 0.00; Nb -1.70 -0.11 2.47; Nb 0.95 1.41 2.47; Nb -2.54 -1.61 0.05; Nb 2.66 1.40 0.05; Nb -1.70 -0.10 -2.49; Nb 0.93 1.42 -2.49; Nb 0.94 -1.63 -2.46; Nb 0.93 -1.61 2.51; Nb 0.05 -3.13 0.01; Nb 2.69 -1.61 0.01"}}, "on the N site": {"solution energy, eV": {"against pure N": {"r²SCAN": 7.53, "PBEsol": 7.87, "RPBE": 6.69, "optB86b-vdW": 7.61}, "Nb-rich": {"r²SCAN": 4.38, "PBEsol": 4.66, "RPBE": 4.26, "optB86b-vdW": 4.46}, "N-rich": {"r²SCAN": 7.53, "PBEsol": 7.87, "RPBE": 6.69, "optB86b-vdW": 7.61}}, "agreement": "r²SCAN, PBEsol, RPBE and optB86b-vdW put its value against pure N from 6.69 to 7.87 eV, a spread of 16% of r²SCAN's value.", "in r²SCAN": {"guest's nearest atoms' distances, Å": {"Nb": [2.33, 2.33, 2.33, 2.87, 2.87, 2.87]}, "guest's Bader charge, e": -1.82, "guest's Bader volume, Å³": 22.0, "guest's moment, μB": 0.0, "relaxation volume, Å³": 16.6, "those distances in the perfect crystal, Å": {"Nb": [2.16, 2.16, 2.16, 2.16, 2.16, 2.16]}, "guest's distance from the site, Å": 1.05, "largest move of a host atom, Å": 0.58, "strain energy of the fixed cell, eV": 0.16, "atoms around the guest (x y z from it, Å)": "Nb -1.17 -2.02 0.07; Nb 2.33 0.00 0.07; Nb -1.16 2.02 0.07; Nb 0.89 -1.54 -2.26; Nb -1.78 0.00 -2.26; Nb 0.89 1.54 -2.26; Nb 0.88 -1.53 2.62; Nb -1.76 0.00 2.62; Nb 0.88 1.53 2.62; N 0.00 -3.15 1.44; N 2.73 -1.57 1.44; N -2.72 -1.58 1.44; N -2.72 1.58 1.44; N 2.73 1.57 1.44; N 0.00 3.15 1.44", "each Wyckoff site's energy over the lowest, with the quicker settings, eV": [["1a", 0.0], ["2d", 0.06]]}}, "added, as an interstitial": {"solution energy, eV": {"r²SCAN": 5.13, "PBEsol": 5.46, "RPBE": 5.1, "optB86b-vdW": 5.19}, "agreement": "r²SCAN, PBEsol, RPBE and optB86b-vdW put it from 5.10 to 5.46 eV, a spread of 7% of r²SCAN's value.", "in r²SCAN": {"form": "The guest lies off the sites, 1.21 Å from the nearest. Empty or shared sites: N (1.2 Å from the guest), Nb (1.6 Å from the guest). An atom of Nb (2.3 Å from the guest) lies off the sites, 2.09 Å from an atom of N. An atom of N (3.6 Å from the guest) lies off the sites, 2.14 Å from an atom of Nb.", "guest's nearest atoms' distances, Å": {"Nb": [2.29, 2.31, 2.4, 2.84, 2.92, 2.92]}, "guest's Bader charge, e": -1.79, "guest's Bader volume, Å³": 21.7, "guest's moment, μB": 0.0, "relaxation volume, Å³": 19.8, "atoms around the guest (x y z from it, Å)": "Nb 2.24 0.41 -0.29; Nb -1.50 -1.76 0.09; Nb -1.49 1.88 -0.22; Nb 0.68 -1.43 2.36; Nb 0.71 1.62 2.32; Nb 0.69 -1.39 -2.47; Nb -1.97 0.12 2.33; Nb 0.68 1.64 -2.50; Nb -1.94 0.10 -2.48; N 2.56 -1.44 -1.34; N -0.20 -3.04 1.22; Nb 1.57 -2.90 -0.06; N 2.58 1.76 1.26; N -0.20 3.21 -1.29", "strain energy of the fixed cell, eV": 0.23}}}, "compared": {"Nb-rich": {"lowest of these sites": {"r²SCAN": "Nb site", "PBEsol": "Nb site", "RPBE": "Nb site", "optB86b-vdW": "Nb site"}, "each route's highest saddle over the guest on its lowest site, eV": {"as an interstitial": {"r²SCAN": 4.69, "PBEsol": 4.9, "RPBE": 4.65, "optB86b-vdW": 4.63}, "by Nb vacancies": {"r²SCAN": 5.46, "PBEsol": 5.92, "RPBE": 5.09, "optB86b-vdW": 5.69}}, "lowest of these routes": {"r²SCAN": "as an interstitial", "PBEsol": "as an interstitial", "RPBE": "as an interstitial", "optB86b-vdW": "as an interstitial"}}, "N-rich": {"lowest of these sites": {"r²SCAN": "Nb site", "PBEsol": "Nb site", "RPBE": "Nb site", "optB86b-vdW": "Nb site"}, "each route's highest saddle over the guest on its lowest site, eV": {"as an interstitial": {"r²SCAN": 6.27, "PBEsol": 6.5, "RPBE": 5.87, "optB86b-vdW": 6.21}, "by Nb vacancies": {"r²SCAN": 3.88, "PBEsol": 4.31, "RPBE": 3.87, "optB86b-vdW": 4.11}}, "lowest of these routes": {"r²SCAN": "by Nb vacancies", "PBEsol": "by Nb vacancies", "RPBE": "by Nb vacancies", "optB86b-vdW": "by Nb vacancies"}}}, "run_times": ["r²SCAN relaxation of the perfect supercell, in our DFT code (108 atoms): 61 s on 16 vCPUs (AMD EPYC).", "r²SCAN single points at the full cutoff, on the fine mesh with a search for lower electronic states, and on the coarse mesh, in our DFT code, 9 runs (108 to 109 atoms): 33 to 48 s each on one H100.", "single points in PBEsol, RPBE, optB86b-vdW, in our DFT code, 4 runs (108 to 109 atoms): 11 to 37 s each on one H100.", "relaxations of a reference crystal or molecule in each functional, in our DFT code, 8 runs (1 to 9 atoms): 7 to 118 s each on 8 vCPUs (AMD EPYC).", "a search for single sites' forms with the learned potential PET-OMat-S 1.0, which only proposes structures, 2 runs (108 atoms): 42 to 205 s each on 4 vCPUs (AMD EPYC).", "r²SCAN relaxations of one site, in our DFT code, 2 runs (108 atoms): 321 to 1,588 s each on 8 vCPUs (AMD EPYC 9755).", "a search for forms and paths with the learned potential PET-OMat-S 1.0, which only proposes structures (109 atoms): 1,388 s on 8 vCPUs (AMD EPYC).", "a stretch of the search for the lowest path, which is many r²SCAN relaxations and elastic bands, in our DFT code (109 atoms): 510 s on one H100."]}